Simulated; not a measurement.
{"formula": "Bi2MgSe4", "space_group": "Fd-3m", "property": "refractive index and optical absorption", "method": {"name": "r²SCAN with spin–orbit coupling, by independent particles, with the shift that would give HSE06's gap without the coupling, and without excitons, local fields or phonons", "program": "dft", "known_error": "In our tests it missed 15 measured gaps of compounds of Tl, Pb or Bi by 0.4 eV on average, mostly too low, and eight refractive indices were 4% too high."}, "notes": ["Each transition is smeared by 0.1 eV, which limits how well an onset is placed.", "The remaining notes are on the crystal's structure and ground state.", "Without spin–orbit coupling, the gap in r²SCAN+rVV10 of a compound of Pb, Bi or Po can be far wider than the real one, as it is in PbTe and Bi₂Te₃.", "With spin–orbit coupling a gap in r²SCAN+rVV10 is usually too narrow, so it needn't be nearer the real one than the gap without."], "caution": "Some of these results are doubtful; see the notes after them.", "values": {"refractive_index_at_long_wavelengths": 3.35, "electronic_permittivity": 11.3, "refractive_index_at_589_nm": 4.59, "abbe_number": null, "onset_of_direct_absorption_at_1_per_μm_eV": 1.87, "onset_above_band_gap_eV": 0.56, "onset_of_direct_absorption_at_10_per_μm_eV": 1.97, "direct_absorption_at_589_nm_per_μm": 23, "efficiency_of_an_ideal_solar_cell_0.5_μm_thick_by_direct_absorption_percent": 16.3}, "structure": {"origin_choice": 2, "cell": {"a": 11.796}, "sites": [["Bi", "16c", 0, 0, 0], ["Mg", "8b", 0.375, 0.375, 0.375], ["Se", "32e", 0.2481, 0.2481, 0.2481]], "relaxed_in": "r²SCAN+rVV10", "starting_structure": "a calculated one from the Alexandria database"}, "ground_state": {"method": "r²SCAN+rVV10", "program": "dft", "energy_above_hull_meV_per_atom": 56, "magnetic_order": "none"}, "notes_on_the_results": {"notes": ["Every transition is moved up by 0.26 eV, which without the coupling would make the least direct gap 2.38 eV, as in HSE06. The coupling narrows r²SCAN's least direct gap by 0.52 eV, to 1.60 eV, which the shift makes 1.87 eV. It narrows r²SCAN's band gap by 0.47 eV, and the same change turns the 1.77 eV in HSE06 into 1.31 eV.", "Up to 9 eV, the mean ε₂, smoothed by 0.1 eV, has peaks of 17 at 2.9 eV and 15 at 4.2 eV.", "Light of 589 nm lies above the direct gap, so the index there is the real part of a complex one, which we haven't tested and which can change fast with the wavelength. The index doesn't rise from 656 nm to 486, where it is 4.55 and 4.26, so it has no Abbe number.", "Sunlight (AM1.5G) offers 35.7 mA/cm² above the band gap of 1.31 eV, of which a film 500 nm thick on a mirror, with no reflection at its front, absorbs 17.8 by direct transitions. With only the radiative loss of a perfect absorber with that gap, a film's efficiency would be 16.3%. With so indirect a gap a real film also absorbs with a phonon's help, as silicon does, and could be far more efficient.", "Without the coupling, by the same functional and shift, absorption would reach 1 per μm at 2.38 eV, which is 0.61 eV above its band gap of 1.77 eV; the index at 589 nm would be 3.74; a film's efficiency would be 10.0%."]}, "run_times": {"this_property": ["r²SCAN single point, 2 runs (14 atoms): 12 s (3×3×3 k-mesh) and 17 s (5×5×5 k-mesh) on 4 vCPUs (Intel Xeon).", "r²SCAN single point with band energies, 3 runs (14 atoms, 3×3×3 k-mesh): from 10 s (bands at 7 k-points) to 21 s (bands at 23 k-points) on 4 vCPUs (Intel Xeon), summing to 48 s.", "HSE06 single point with band energies, 2 runs (14 atoms, 3×3×3 k-mesh): 16 s (bands at 1 k-point) and 23 s (bands at 4 k-points) on 16 vCPUs (AMD EPYC).", "r²SCAN+SOC single point with band energies (14 atoms, 3×3×3 k-mesh, with a search for the band edges over many further k-points): 9 s on 16 vCPUs (Intel Xeon).", "r²SCAN+SOC single point with independent-particle optics (14 atoms, 4×4×4 k-mesh, 20×20×20 k-mesh for the optics, 354 bands): 12 min on 16 vCPUs (AMD EPYC).", "r²SCAN single point with independent-particle optics (14 atoms, 4×4×4 k-mesh, 20×20×20 k-mesh for the optics, 177 bands): 68 s on 16 vCPUs (AMD EPYC).", "r²SCAN single point with independent-particle optics (14 atoms, 4×4×4 k-mesh, 177 bands, k·p interpolation between the k-points): 31 s on 4 vCPUs (AMD EPYC).", "Together these used 3.9 vCPU-hours."]}}